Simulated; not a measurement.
{"material": "amorphous Ga₀.₈Hf₀.₂O₁.₆ on monolayer WSe₂", "family": "amorphous insulators on monolayer channels", "design": {"channel": "WSe2", "host": "Ga", "guest": "Hf", "share": 0.2, "nitrogen": 0}, "what": "one periodic stack of amorphous Ga₀.₈Hf₀.₂O₁.₆ and monolayer WSe₂, with two interfaces", "formula": "Ga44Hf11W12H8O92Se24", "method": "A stack is periodic, with one perfect trigonal prismatic sheet of 12 formula units between the two faces of a film of the insulator. The film was melted and quenched alone by the learned potential PET-MAD, with every mass set to 25 u, and four hydrogens on each face, which extra anions balance (two H₂O in an oxide). Restraints kept it within 21 Å, the anions apart, and each hydrogen on an anion near its face. That potential, with D3's dispersion, laid the sheet on the film and set the stack's height. Then r²SCAN+rVV10 relaxed its atoms for up to about eight steps at Γ, and r²SCAN at one other k-point lined up the sheet and the film's middle by the potentials at their atoms. The insulator's edges are medians over 6 cells of the glass alone, which PET-MAD quenched and r²SCAN relaxed. They are from PBE0 with 1/ε∞ of exact exchange, in one snapshot of PET-MAD's zero-point and 300 K vibrations. The sheet is cut from the 2H crystal, as r²SCAN+rVV10 relaxes that. Its edges are the free sheet's in HSE06, each moved as spin–orbit coupling moves r²SCAN's. The code is our DFT code, but for the crystal, the spin–orbit shifts and the glass's ε∞, which are VASP's.", "check_against_measurements": {"summary": "This method failed its check, against 20 barriers for holes by photoemission on MoS₂ and WS₂ of one or more layers. A change of insulator was 1.31 eV off (root mean square), where 0.5 was allowed and predicting no change gives 1.28. The values were 1.0 eV off, and the worst, one each of TiO₂ and ZnO, 2.5 eV. Three changes of channel on silica were 0.95 eV off, against 0.57. Six conduction edges by internal photoemission were from 0.4 eV too low to 1.4 eV too high. These figures are from before hydrogen was tethered to the anions in the melt. The channel's gap, which the barrier for electrons subtracts, is unchecked, as are the density, the permittivity and the bonds.", "properties": {}}, "caveats": ["The barriers rest on the dipoles of the film's faces, which the potential and the assumed amount of hydrogen set, and the standard errors leave that out. The potential feels no long-range field, and nothing keeps a film unpolarised. So a stack's barriers are for the film's middle, between faces whose own can differ by 2 eV. An insulator that is grown on a sheet may meet it quite differently, and its screening of the sheet's gap isn't included.", "A stack has a gap if r²SCAN gives it over 0.3 eV at its one k-point. The others are averaged in, and the mean is unsound if they are the majority.", "By our own rule, a cell is partly crystallised if its cations' strongest Bragg peak is over half a perfect crystal's. Glassy ones have 0.15 to 0.4 of it, and some lie between.", "The hybrid's gaps of these glasses can miss those of real films by about 2 eV either way. Silica's is 9.9 eV against a measured 8.9 (Afanas'ev and Stesmans, 2000).", "The quick quench leaves defects in some films, such as molecules of water, or silicon with under four anions."], "this_stack": {"electron_barrier_ev": -0.136, "hole_barrier_ev": 3.447, "r2scan_gap_at_one_k_point_ev": 1.838}, "mean_of_all_stacks": {"electron_barrier_ev": -0.047, "hole_barrier_ev": 3.36, "percent_with_a_gap": 100.0}, "partly_crystallised": false, "strongest_bragg_peak_of_the_cations": 0.159, "closest_pair_across_without_hydrogen": {"atoms": "Se–Ga", "angstrom": 2.82}, "hydrogens_on_no_anion": 0, "oxygens_with_two_or_more_hydrogens": 1, "quench_ps": 15.0, "structure_from_learned_potential": {"lattice_angstrom": [[11.424, 0.0, 0.0], [-5.712, 9.894, 0.0], [0.0, 0.0, 25.736]], "sites_fractional": [["W", 0.1569, 0.6314, 0.0735], ["Se", 0.824, 0.2976, 0.0088], ["Se", 0.8238, 0.2974, 0.138], ["W", 0.3239, 0.9639, 0.0737], ["Se", 0.9905, 0.6306, 0.0088], ["Se", 0.99, 0.6302, 0.1382], ["W", 0.1574, 0.1297, 0.0737], ["Se", 0.8232, 0.7956, 0.0089], ["Se", 0.8237, 0.7969, 0.1385], ["W", 0.3241, 0.4644, 0.0738], ["Se", 0.9907, 0.1287, 0.0097], ["Se", 0.9888, 0.1276, 0.1371], ["W", 0.4901, 0.7977, 0.0736], ["Se", 0.1568, 0.4629, 0.0094], ["Se", 0.1563, 0.4643, 0.1377], ["W", 0.4898, 0.2976, 0.074], ["Se", 0.1573, 0.9633, 0.0089], ["Se", 0.1573, 0.9635, 0.1384], ["W", 0.6566, 0.6304, 0.0739], ["Se", 0.3237, 0.2974, 0.0091], ["Se", 0.3228, 0.2977, 0.1384], ["W", 0.8225, 0.9619, 0.0733], ["Se", 0.4905, 0.631, 0.0091], ["Se", 0.4902, 0.6314, 0.1385], ["W", 0.6566, 0.1308, 0.0734], ["Se", 0.3231, 0.7971, 0.009], ["Se", 0.3234, 0.7974, 0.1384], ["W", 0.8234, 0.4643, 0.0735], ["Se", 0.4901, 0.1312, 0.009], ["Se", 0.4906, 0.1311, 0.1383], ["W", 0.9903, 0.7966, 0.0737], ["Se", 0.6561, 0.4635, 0.0093], ["Se", 0.657, 0.4641, 0.1386], ["W", 0.9896, 0.2958, 0.0736], ["Se", 0.6566, 0.9643, 0.0086], ["Se", 0.6571, 0.9645, 0.1381], ["O", 0.7984, 0.2093, 0.3106], ["Ga", 0.1285, 0.4967, 0.6423], ["O", 0.9576, 0.4674, 0.6364], ["O", 0.3721, 0.092, 0.5411], ["O", 0.5839, 0.3945, 0.5281], ["Hf", 0.9952, 0.2383, 0.3072], ["O", 0.4184, 0.6864, 0.6205], ["Ga", 0.2918, 0.3516, 0.7755], ["Ga", 0.9574, 0.7677, 0.82], ["O", 0.6774, 0.7067, 0.6403], ["O", 0.384, 0.2281, 0.253], ["O", 0.5994, 0.8383, 0.4613], ["O", 0.1624, 0.362, 0.6615], ["O", 0.3186, 0.7261, 0.8032], ["O", 0.7469, 0.3192, 0.7144], ["O", 0.8827, 0.0758, 0.4593], ["O", 0.5837, 0.5162, 0.7215], ["O", 0.5822, 0.5849, 0.4295], ["Ga", 0.6867, 0.0285, 0.3306], ["Ga", 0.1069, 0.9954, 0.6299], ["Ga", 0.2272, 0.8494, 0.6708], ["O", 0.2079, 0.1712, 0.7542], ["Ga", 0.4341, 0.4907, 0.3872], ["Ga", 0.0124, 0.0524, 0.7481], ["O", 0.0521, 0.9131, 0.7765], ["O", 0.8166, 0.4904, 0.336], ["O", 0.6967, 0.9493, 0.8636], ["Ga", 0.8547, 0.1066, 0.8481], ["Ga", 0.7384, 0.0918, 0.5726], ["O", 0.3375, 0.5647, 0.3667], ["Ga", 0.1886, 0.2016, 0.3853], ["O", 0.5939, 0.0392, 0.3907], ["Ga", 0.711, 0.3986, 0.4809], ["O", 0.8189, 0.5806, 0.4396], ["Ga", 0.9197, 0.9085, 0.3327], ["O", 0.3468, 0.5109, 0.7374], ["Ga", 0.7805, 0.9018, 0.4424], ["O", 0.3595, 0.6018, 0.4995], ["Ga", 0.2114, 0.883, 0.5342], ["O", 0.658, 0.085, 0.5089], ["Ga", 0.5952, 0.5727, 0.7899], ["O", 0.5759, 0.7199, 0.8141], ["Ga", 0.284, 0.6372, 0.74], ["O", 0.7813, 0.813, 0.3856], ["O", 0.0273, 0.2649, 0.2321], ["O", 0.8715, 0.1943, 0.6246], ["O", 0.4375, 0.4699, 0.6242], ["O", 0.0491, 0.4352, 0.3217], ["Hf", 0.3058, 0.6899, 0.5611], ["O", 0.8492, 0.3295, 0.4173], ["O", 0.4954, 0.2324, 0.743], ["Hf", 0.6244, 0.5157, 0.59], ["Ga", 0.7644, 0.315, 0.3532], ["O", 0.8937, 0.8338, 0.8787], ["O", 0.7558, 0.5083, 0.6418], ["O", 0.1924, 0.486, 0.5758], ["Ga", 0.2582, 0.3597, 0.5991], ["Ga", 0.1632, 0.4982, 0.381], ["O", 0.1257, 0.6952, 0.5661], ["Hf", 0.7535, 0.6268, 0.3646], ["O", 0.047, 0.9598, 0.2718], ["O", 0.0442, 0.6913, 0.8468], ["Ga", 0.1673, 0.9516, 0.4281], ["O", 0.8793, 0.4535, 0.5074], ["O", 0.5843, 0.2372, 0.3341], ["O", 0.8463, 0.9902, 0.5652], ["Ga", 0.961, 0.2575, 0.4456], ["O", 0.7681, 0.7317, 0.294], ["Ga", 0.4881, 0.8668, 0.6518], ["O", 0.8082, 0.5487, 0.9015], ["O", 0.3499, 0.0988, 0.8328], ["O", 0.0872, 0.9345, 0.5614], ["Hf", 0.9507, 0.6332, 0.6102], ["O", 0.5198, 0.3065, 0.6353], ["Ga", 0.0935, 0.3554, 0.8822], ["O", 0.0825, 0.6134, 0.3897], ["O", 0.8896, 0.8678, 0.4858], ["O", 0.5536, 0.2662, 0.4456], ["O", 0.6635, 0.3336, 0.8293], ["O", 0.3144, 0.3495, 0.4337], ["O", 0.1454, 0.5257, 0.8907], ["Ga", 0.2304, 0.4147, 0.4901], ["O", 0.8347, 0.6472, 0.556], ["Ga", 0.0025, 0.5718, 0.3229], ["O", 0.4347, 0.8709, 0.8874], ["O", 0.3545, 0.848, 0.5103], ["O", 0.0989, 0.5182, 0.7691], ["Ga", 0.8003, 0.3014, 0.6466], ["Ga", 0.2241, 0.1072, 0.2837], ["O", 0.278, 0.0401, 0.6513], ["Ga", 0.0103, 0.1813, 0.6542], ["Ga", 0.2341, 0.0274, 0.7795], ["Hf", 0.5141, 0.8656, 0.822], ["O", 0.4507, 0.4083, 0.8156], ["O", 0.56, 0.9137, 0.2861], ["Ga", 0.9717, 0.5151, 0.4452], ["O", 0.8579, 0.0325, 0.3258], ["Ga", 0.6182, 0.3805, 0.6966], ["O", 0.3521, 0.9961, 0.4287], ["Ga", 0.1473, 0.6195, 0.8334], ["O", 0.3527, 0.1993, 0.3638], ["O", 0.5865, 0.0529, 0.7848], ["O", 0.9754, 0.1969, 0.7264], ["Ga", 0.7618, 0.8348, 0.8328], ["Hf", 0.5198, 0.9631, 0.4637], ["O", 0.5524, 0.4806, 0.3379], ["O", 0.6701, 0.2099, 0.5964], ["Ga", 0.4735, 0.1378, 0.3882], ["O", 0.2604, 0.9588, 0.3043], ["Ga", 0.0229, 0.3362, 0.7699], ["O", 0.083, 0.0091, 0.3822], ["O", 0.1088, 0.4585, 0.4527], ["O", 0.9612, 0.758, 0.3464], ["O", 0.9675, 0.1931, 0.9016], ["O", 0.4776, 0.7749, 0.7147], ["O", 0.6198, 0.9225, 0.6017], ["Ga", 0.4795, 0.31, 0.3101], ["Ga", 0.7058, 0.8248, 0.5862], ["O", 0.8807, 0.9994, 0.7992], ["O", 0.3283, 0.3516, 0.5338], ["O", 0.1212, 0.1671, 0.5971], ["O", 0.0728, 0.6714, 0.2653], ["O", 0.2044, 0.6608, 0.6803], ["O", 0.9918, 0.0132, 0.6765], ["Hf", 0.3889, 0.2421, 0.4927], ["O", 0.0937, 0.8049, 0.4738], ["Hf", 0.4983, 0.6149, 0.6778], ["O", 0.346, 0.8726, 0.6134], ["Ga", 0.4715, 0.0599, 0.7352], ["O", 0.8679, 0.2572, 0.8122], ["Ga", 0.0792, 0.8207, 0.2877], ["Ga", 0.4859, 0.2637, 0.8164], ["O", 0.5314, 0.0448, 0.6726], ["Ga", 0.716, 0.2479, 0.7836], ["O", 0.6217, 0.6726, 0.5432], ["O", 0.779, 0.6905, 0.7976], ["O", 0.0673, 0.2572, 0.505], ["O", 0.0663, 0.2702, 0.3876], ["O", 0.1483, 0.3289, 0.8168], ["O", 0.167, 0.22, 0.312], ["Ga", 0.5354, 0.6593, 0.4822], ["O", 0.2931, 0.9234, 0.7393], ["Hf", 0.463, 0.1227, 0.6119], ["O", 0.1916, 0.0985, 0.4738], ["O", 0.0488, 0.7958, 0.655], ["Hf", 0.0175, 0.0617, 0.5209], ["Ga", 0.9052, 0.7183, 0.4907], ["H", 0.1168, 0.2989, 0.2198], ["H", 0.3336, 0.9511, 0.2889], ["H", 0.6882, 0.7337, 0.2832], ["H", 0.597, 0.9302, 0.2514], ["H", 0.4924, 0.9145, 0.9169], ["H", 0.8532, 0.7543, 0.9012], ["H", 0.9004, 0.5813, 0.8894], ["H", 0.7542, 0.4699, 0.8796]]}, "structure_after_r2scan": {"lattice_angstrom": [[11.424, 0.0, 0.0], [-5.712, 9.894, 0.0], [0.0, 0.0, 25.736]], "sites_fractional": [["W", 0.148, 0.5515, 0.0634], ["Se", 0.8125, 0.2149, 0.9995], ["Se", 0.8148, 0.2157, 0.1294], ["W", 0.3142, 0.8815, 0.0646], ["Se", 0.98, 0.5492, 0.9992], ["Se", 0.9817, 0.5484, 0.1295], ["W", 0.1471, 0.0487, 0.0643], ["Se", 0.8146, 0.7164, 0.0008], ["Se", 0.8146, 0.715, 0.1298], ["W", 0.3173, 0.382, 0.0633], ["Se", 0.9799, 0.0468, 0.9994], ["Se", 0.9815, 0.0495, 0.1298], ["W", 0.48, 0.7149, 0.0644], ["Se", 0.1483, 0.3817, 0.9995], ["Se", 0.1498, 0.3836, 0.1264], ["W", 0.4805, 0.2157, 0.0648], ["Se", 0.1475, 0.8816, 0.9995], ["Se", 0.1477, 0.8824, 0.1296], ["W", 0.6475, 0.5485, 0.0646], ["Se", 0.3146, 0.2138, 0.9989], ["Se", 0.3135, 0.2156, 0.1293], ["W", 0.8151, 0.8828, 0.0653], ["Se", 0.4831, 0.5503, 0.9989], ["Se", 0.4806, 0.548, 0.1292], ["W", 0.6478, 0.0492, 0.0649], ["Se", 0.3152, 0.7169, 0.9989], ["Se", 0.3134, 0.7148, 0.1295], ["W", 0.8142, 0.3822, 0.0644], ["Se", 0.4814, 0.0494, 0.0004], ["Se", 0.4806, 0.0488, 0.1297], ["W", 0.9813, 0.715, 0.0648], ["Se", 0.6469, 0.3816, 0.9997], ["Se", 0.6477, 0.3822, 0.1298], ["W", 0.979, 0.213, 0.0637], ["Se", 0.6481, 0.8822, 0.0], ["Se", 0.6468, 0.8817, 0.1298], ["O", 0.7996, 0.2269, 0.3149], ["Ga", 0.1299, 0.5152, 0.6448], ["O", 0.9595, 0.4862, 0.6378], ["O", 0.3786, 0.1167, 0.5429], ["O", 0.588, 0.4182, 0.5299], ["Hf", 0.9934, 0.2509, 0.3057], ["O", 0.4223, 0.7073, 0.6236], ["Ga", 0.2957, 0.37, 0.779], ["Ga", 0.9586, 0.7834, 0.8251], ["O", 0.6801, 0.7271, 0.6423], ["O", 0.3835, 0.2471, 0.2553], ["O", 0.6027, 0.8593, 0.4635], ["O", 0.1656, 0.3816, 0.6634], ["O", 0.3221, 0.7407, 0.8053], ["O", 0.7494, 0.3392, 0.7162], ["O", 0.8894, 0.0961, 0.4607], ["O", 0.5895, 0.5385, 0.7237], ["O", 0.5828, 0.6014, 0.4325], ["Ga", 0.6888, 0.0474, 0.3347], ["Ga", 0.1126, 0.0172, 0.6323], ["Ga", 0.2306, 0.8698, 0.6737], ["O", 0.2118, 0.1885, 0.7587], ["Ga", 0.4368, 0.5084, 0.3893], ["Ga", 0.0167, 0.0703, 0.7517], ["O", 0.0545, 0.9305, 0.7812], ["O", 0.82, 0.5091, 0.3375], ["O", 0.6965, 0.9671, 0.8644], ["Ga", 0.8578, 0.1229, 0.8513], ["Ga", 0.7432, 0.1122, 0.5753], ["O", 0.3373, 0.5783, 0.3681], ["Ga", 0.1899, 0.2221, 0.3868], ["O", 0.5967, 0.0624, 0.3943], ["Ga", 0.7157, 0.4212, 0.4832], ["O", 0.8218, 0.6008, 0.4414], ["Ga", 0.9207, 0.9259, 0.3354], ["O", 0.3487, 0.528, 0.7395], ["Ga", 0.7846, 0.9217, 0.4448], ["O", 0.3625, 0.6232, 0.5024], ["Ga", 0.2116, 0.8998, 0.5361], ["O", 0.6625, 0.105, 0.5114], ["Ga", 0.6005, 0.5921, 0.7928], ["O", 0.5784, 0.7379, 0.8148], ["Ga", 0.2823, 0.6509, 0.743], ["O", 0.7833, 0.8292, 0.389], ["O", 0.9954, 0.2364, 0.2312], ["O", 0.8728, 0.2105, 0.6295], ["O", 0.4408, 0.4915, 0.6275], ["O", 0.0548, 0.4508, 0.3172], ["Hf", 0.31, 0.7109, 0.5642], ["O", 0.8521, 0.3496, 0.4195], ["O", 0.4969, 0.2545, 0.7442], ["Hf", 0.626, 0.5367, 0.5924], ["Ga", 0.7642, 0.3336, 0.3558], ["O", 0.8974, 0.8589, 0.8804], ["O", 0.758, 0.529, 0.644], ["O", 0.1965, 0.5079, 0.5787], ["Ga", 0.2626, 0.3807, 0.6018], ["Ga", 0.1611, 0.5067, 0.3803], ["O", 0.1282, 0.7147, 0.5687], ["Hf", 0.7558, 0.644, 0.3666], ["O", 0.0455, 0.9766, 0.2739], ["O", 0.0543, 0.7157, 0.8507], ["Ga", 0.1695, 0.9729, 0.4303], ["O", 0.8851, 0.4781, 0.5091], ["O", 0.5846, 0.2562, 0.3364], ["O", 0.8491, 0.0115, 0.5671], ["Ga", 0.9638, 0.2778, 0.4476], ["O", 0.7714, 0.7499, 0.2965], ["Ga", 0.4924, 0.8882, 0.6547], ["O", 0.8034, 0.5617, 0.8971], ["O", 0.3575, 0.1183, 0.8355], ["O", 0.092, 0.9553, 0.5638], ["Hf", 0.9535, 0.6533, 0.6128], ["O", 0.5225, 0.3268, 0.6371], ["Ga", 0.1063, 0.3711, 0.8911], ["O", 0.0818, 0.6234, 0.3881], ["O", 0.8943, 0.8885, 0.4884], ["O", 0.5584, 0.2871, 0.4484], ["O", 0.6688, 0.3528, 0.8292], ["O", 0.3141, 0.3701, 0.4368], ["O", 0.1475, 0.5407, 0.8939], ["Ga", 0.2331, 0.4362, 0.4922], ["O", 0.8392, 0.669, 0.5585], ["Ga", 0.0042, 0.5836, 0.3209], ["O", 0.4294, 0.8972, 0.8836], ["O", 0.358, 0.8695, 0.5134], ["O", 0.1, 0.5354, 0.7729], ["Ga", 0.8037, 0.3205, 0.6492], ["Ga", 0.2203, 0.1258, 0.2823], ["O", 0.2837, 0.0618, 0.6534], ["Ga", 0.0146, 0.2012, 0.6582], ["Ga", 0.2357, 0.0431, 0.7845], ["Hf", 0.5174, 0.8863, 0.8216], ["O", 0.4562, 0.4278, 0.8177], ["O", 0.5554, 0.927, 0.2943], ["Ga", 0.9768, 0.5352, 0.4462], ["O", 0.859, 0.0498, 0.3299], ["Ga", 0.6213, 0.4017, 0.6985], ["O", 0.3537, 0.0159, 0.4309], ["Ga", 0.1529, 0.6382, 0.8379], ["O", 0.3583, 0.2261, 0.3693], ["O", 0.59, 0.0734, 0.7848], ["O", 0.9865, 0.2199, 0.7307], ["Ga", 0.7628, 0.8529, 0.8342], ["Hf", 0.523, 0.9839, 0.4665], ["O", 0.5565, 0.4992, 0.3405], ["O", 0.6755, 0.2316, 0.5982], ["Ga", 0.4765, 0.159, 0.3912], ["O", 0.2611, 0.981, 0.3062], ["Ga", 0.0298, 0.3544, 0.7766], ["O", 0.0841, 0.0306, 0.3853], ["O", 0.1122, 0.479, 0.4544], ["O", 0.9648, 0.7797, 0.3497], ["O", 0.9754, 0.2039, 0.9031], ["O", 0.4827, 0.7971, 0.7176], ["O", 0.6213, 0.9424, 0.6033], ["Ga", 0.4785, 0.3277, 0.3125], ["Ga", 0.7084, 0.8453, 0.5881], ["O", 0.8805, 0.017, 0.8003], ["O", 0.3317, 0.373, 0.5366], ["O", 0.1241, 0.187, 0.5996], ["O", 0.0709, 0.6915, 0.2655], ["O", 0.206, 0.6783, 0.6832], ["O", 0.9985, 0.034, 0.6797], ["Hf", 0.393, 0.2654, 0.4942], ["O", 0.0964, 0.8241, 0.4755], ["Hf", 0.5027, 0.6372, 0.6812], ["O", 0.3481, 0.8909, 0.6166], ["Ga", 0.4736, 0.083, 0.7364], ["O", 0.8702, 0.2731, 0.8155], ["Ga", 0.0808, 0.8396, 0.2911], ["Ga", 0.4909, 0.2835, 0.8181], ["O", 0.5356, 0.0665, 0.6743], ["Ga", 0.7223, 0.2659, 0.7848], ["O", 0.6242, 0.6933, 0.5452], ["O", 0.7838, 0.7098, 0.7994], ["O", 0.0697, 0.2781, 0.5077], ["O", 0.0684, 0.2939, 0.3884], ["O", 0.1578, 0.3509, 0.8224], ["O", 0.1675, 0.238, 0.3138], ["Ga", 0.5379, 0.6798, 0.4841], ["O", 0.2964, 0.9443, 0.7417], ["Hf", 0.4676, 0.1443, 0.6134], ["O", 0.1945, 0.1186, 0.4766], ["O", 0.0532, 0.8168, 0.657], ["Hf", 0.022, 0.0831, 0.5231], ["Ga", 0.9077, 0.7376, 0.4927], ["H", 0.0606, 0.2873, 0.2047], ["H", 0.3354, 0.9741, 0.2914], ["H", 0.6913, 0.7484, 0.2838], ["H", 0.5871, 0.9217, 0.2601], ["H", 0.4706, 0.9614, 0.9114], ["H", 0.8622, 0.7924, 0.9083], ["H", 0.8989, 0.5928, 0.8922], ["H", 0.7575, 0.4814, 0.8747]]}, "definitions": "The barrier for holes is the channel's valence edge less the insulator's, and that for electrons is the insulator's conduction edge less the channel's. By our own rule, the glass's valence edge passes over one filled level for every 20 anions, which in oxides usually puts it 0.2 to 0.7 eV under the highest, and with nitrogen can put it further. Its conduction edge passes over up to as many empty levels that are spread over fewer than ten atoms.", "run_times": ["r²SCAN and HSE06 on the channel in our DFT code, 2 runs (3 to 12 atoms): 24 to 45 s each on 16 vCPUs (AMD EPYC, Intel Xeon).", "melt, quench and vibrations of the glass with PET-MAD, 6 runs (117 atoms): 2,492 to 3,789 s each on 4 vCPUs (AMD EPYC).", "r²SCAN relaxation of the glass in our DFT code, 6 runs (117 atoms): 137 to 521 s each on 16 vCPUs (AMD EPYC, Intel Xeon).", "levels of the glass in our DFT code, once with HSE06 and twice with dielectric-dependent PBE0, 6 runs (117 atoms): 489 to 868 s each on 16 vCPUs (AMD EPYC).", "melt and quench of the film with PET-MAD, 16 runs (155 atoms): 986 to 3,348 s each on 4 vCPUs (AMD EPYC, Intel Xeon).", "relaxation of the sheet on the film with PET-MAD and D3, 16 runs (191 atoms): 462 to 905 s each on 4 vCPUs (AMD EPYC, Intel Xeon).", "r²SCAN+rVV10 relaxation of the stack in our DFT code, 16 runs (191 atoms): 114 to 314 s each on 16 vCPUs (AMD EPYC, Intel Xeon)."]}